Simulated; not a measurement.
{"material": "amorphous As₂₉Te₇₁", "family": "infrared chalcogenide glasses", "design": {"base": "Te", "second": "As", "second_percent": 29, "third": null, "third_percent": 0, "fourth": null, "fourth_percent": 0}, "nominal_atomic_percent": {"As": 29.0, "Te": 71.0}, "method": "One cell of this glass. A learned potential (a NEP) made a melt of about 100 atoms at 1400 K. The DFT code then cooled it on r²SCAN+rVV10's own forces, from 1200 to 300 K at 14 K/ps under 0.3 GPa, at Γ, with large-core PAW datasets, a cutoff of 300 eV, a smearing of 0.15 eV, steps of 12 fs and a loose convergence of the electrons. It then relaxed the atoms and the volume at 0 K, with its usual datasets. One cell's values scatter about the glass's. The load was chosen to bring six trial glasses near their measured densities when a learned potential cooled them. So fast a quench leaves more disorder than a real glass has, and the composition may really crystallise or unmix. The DFT code calculated the cells in r²SCAN+rVV10 at Γ, without spin. A cell counts as relaxed if no force is over 0.15 eV/Å. A learned potential proposes how the ions follow a strain or a field, and directions in which it slides are pinned. That can leave one cell's modulus a fifth too high. The moduli are Voigt's averages, an upper bound. Neighbours are counted within 0.4 Å of the sum of their covalent radii but not across four-membered rings, and their means are over the atoms. The mean bond length averages each kind of bond's median. The formation energy is from the elements' crystals, in the same build and at the same cutoff but on their own k-meshes, with no correction. The electrons' responses are plain r²SCAN's. ε∞ and the Born charges are by perturbation theory, on a shifted 2×2×2 mesh. The spectrum is the DFT code's, of independent electrons on a 2×2×2 mesh, with the empty bands raised by HSE06's shift. Tauc's line is fitted where α is 100,000 to 400,000 per cm. The index is at 1550 nm, from that spectrum alone. The index leaves out the defects' absorption, below the Tauc gap or under 0.25 eV in r²SCAN. From that cut up to the foot of the range of Tauc's fit, or to 0.2 eV above the cut if that is higher, ε₂ is capped by a curve of Tauc's form, (1 − cut/E)², which is scaled to meet the spectrum there, so that ε₂ falls to zero with no step. That shape is a choice. The cut, and the share of ε₂ that the cap keeps, are the whole glass's. A nearly gapless cell's index can be a fifth from the others'. In plain r²SCAN this cell's gap is 0.59 eV at Γ, but 0.33 eV on the spectrum's mesh, so a gap at Γ overstates its band gap.", "check_against_measurements": "None of these values has been checked against measurements.", "atoms_in_the_cell": {"As": 30, "Te": 73}, "density_g_per_cm3": 5.475, "youngs_modulus_gpa": null, "mean_coordination": 2.35, "mean_bond_length_angstrom": 2.686, "formation_energy_ev_per_atom": 0.113, "static_dielectric_constant": 27.329, "refractive_index": 4.254, "tauc_gap_ev": 0.88, "bulk_modulus_gpa": null, "shear_modulus_gpa": null, "electronic_dielectric_constant": 16.218, "hse06_gap_between_levels_at_gamma_ev": 0.894, "failures": [], "structure_relaxed_by_dft": {"cubic_cell_side_angstrom": 15.193, "positions_angstrom": {"As": [[3.655, 2.641, 7.536], [6.843, 0.31, 14.506], [7.809, 5.089, 1.831], [9.631, 6.658, 8.242], [4.884, 4.867, 11.365], [12.26, 10.957, 0.641], [10.227, 10.659, 10.592], [11.711, 14.717, 1.995], [10.626, 2.682, 3.778], [7.145, 10.299, 3.465], [10.008, 13.272, 7.978], [2.797, 9.338, 12.709], [0.16, 9.371, 0.788], [9.108, 15.103, 0.395], [2.398, 8.476, 6.791], [3.265, 0.202, 10.581], [5.668, 3.169, 9.75], [3.358, 1.491, 4.166], [2.335, 11.426, 5.779], [6.699, 4.843, 8.265], [0.938, 15.065, 9.801], [10.15, 8.373, 11.555], [1.205, 13.061, 8.279], [7.565, 3.473, 15.128], [11.525, 8.09, 13.637], [12.111, 4.487, 6.908], [10.342, 14.601, 13.485], [10.06, 9.613, 5.885], [5.585, 9.213, 5.083], [1.898, 12.886, 13.167]], "Te": [[7.927, 6.171, 10.217], [15.098, 7.689, 7.247], [14.428, 4.359, 8.484], [8.46, 8.958, 7.84], [8.507, 6.319, 4.814], [10.564, 2.072, 13.219], [7.418, 2.556, 2.426], [5.272, 6.697, 4.497], [2.31, 14.987, 14.698], [14.812, 5.095, 2.532], [8.756, 8.31, 2.802], [12.816, 2.607, 5.236], [10.472, 3.572, 8.756], [6.852, 12.023, 9.752], [5.306, 13.509, 4.875], [11.785, 7.483, 9.69], [12.578, 14.028, 14.739], [7.66, 14.344, 8.521], [5.29, 4.661, 14.829], [2.912, 9.713, 9.092], [10.383, 5.563, 1.516], [13.988, 0.166, 3.098], [1.876, 7.092, 13.75], [11.142, 0.074, 6.685], [3.793, 12.947, 11.354], [2.764, 5.815, 10.071], [2.406, 13.758, 4.542], [2.789, 2.526, 1.878], [3.27, 10.458, 15.02], [10.989, 11.928, 2.762], [3.85, 3.15, 13.052], [3.993, 13.808, 1.359], [15.134, 14.286, 12.041], [10.338, 5.705, 13.947], [8.424, 11.652, 5.35], [2.385, 5.208, 2.533], [6.692, 8.652, 14.286], [8.322, 11.596, 12.121], [9.874, 9.781, 14.791], [14.548, 12.85, 4.495], [13.989, 9.64, 5.481], [12.091, 10.776, 7.121], [12.474, 4.921, 11.015], [1.567, 3.306, 9.911], [9.591, 0.279, 4.367], [11.288, 14.189, 10.102], [0.64, 4.975, 6.022], [14.182, 13.873, 7.171], [14.541, 10.202, 13.407], [4.516, 8.158, 0.75], [8.551, 12.655, 1.32], [0.458, 10.901, 9.601], [12.967, 8.563, 1.63], [7.369, 0.093, 11.912], [5.967, 13.032, 14.709], [15.025, 11.912, 1.365], [1.564, 8.326, 3.385], [14.851, 7.72, 12.186], [12.081, 2.227, 1.61], [1.472, 2.156, 5.972], [4.586, 11.863, 7.044], [3.514, 10.259, 3.627], [4.052, 6.413, 7.235], [5.215, 8.725, 11.902], [13.115, 2.226, 12.214], [11.329, 6.617, 5.518], [5.273, 2.875, 5.342], [14.831, 2.526, 14.416], [14.305, 5.209, 15.019], [8.287, 3.051, 7.038], [7.839, 2.749, 11.257], [4.095, 0.067, 8.077], [12.425, 11.932, 11.329]]}}, "notes_on_the_results": {"why_null": "Values of youngs_modulus_gpa, bulk_modulus_gpa and shear_modulus_gpa that aren't known to be sound are left out."}, "run_times": ["melt and quench on a learned NEP in LAMMPS, and an anneal on PET-MAD-S 1.6, of which only 4 hot melts are used here, 6 runs (97 to 103 atoms): 761 to 1,151 s each on 4 vCPUs (AMD EPYC, Intel Xeon).", "r²SCAN+rVV10 dynamics in the DFT code, for one of a quench's four stages, 16 runs (97 to 103 atoms): 132 to 246 s each on one H100.", "r²SCAN+rVV10 relaxation, 4 runs (97 to 103 atoms): 447 to 718 s each on 8 vCPUs (Intel Xeon).", "r²SCAN optical spectrum and HSE06 levels in the DFT code, 4 runs (97 to 103 atoms): 254 to 525 s each on 16 vCPUs (Intel Xeon).", "r²SCAN+rVV10 elastic constants in the DFT code, with the ions' moves proposed by the learned potential PET-MAD-S 1.6, 4 runs (97 to 103 atoms): 241 to 376 s each on 16 vCPUs (AMD EPYC).", "r²SCAN response to a field in the DFT code, 4 runs (97 to 103 atoms): 25 to 44 s each on one H100.", "r²SCAN+rVV10 force constants in the DFT code, along moves proposed by the learned potential PET-MAD-S 1.6, 4 runs (97 to 103 atoms): 147 to 338 s each on 16 vCPUs (AMD EPYC, Intel Xeon)."]}